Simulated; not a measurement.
{"material": "amorphous Sn₄₆In₂₇Hf₁₆Ga₁₁ oxide", "nominal_atomic_percent": {"Ga": 3.91, "Hf": 5.69, "In": 9.61, "O": 64.41, "Sn": 16.37}, "how_its_cells_were_made": "The learned potential PET-MAD-S 1.6 cooled 6 melts of about 103 atoms (starting temperature 3500 to 4000 K) at 78 to 88 K/ps, with its pressure corrected to DFT's, to 45% of their starting temperature, and then to 300 K in a few ps. VASP, in r²SCAN+rVV10 without spin, then relaxed each glass's atoms and volume at 0 K. Springs kept the hot anions from pairing. So fast a quench leaves more disorder than a real glass has, and the composition may really crystallise or unmix.", "cell": "Number 1 of 6. One cell's values scatter about the glass's.", "atoms_in_the_cell": {"Ga": 4, "Hf": 6, "In": 10, "O": 65, "Sn": 16}, "structure": {"method": "A learned potential's quench, last relaxed in r²SCAN+rVV10 by our DFT code.", "cubic_cell_side_angstrom": 10.89, "positions_angstrom": {"Ga": [[4.44, 3.9, 2.47], [10.6, 5.21, 2.49], [10.12, 3.11, 7.99], [7.27, 10.28, 3.84]], "Hf": [[5.63, 9.58, 6.35], [2.78, 7.36, 6.57], [7.78, 0.43, 8.96], [7.36, 5.67, 0.02], [1.49, 3.08, 5.09], [5.58, 6.87, 8.43]], "In": [[7.88, 6.48, 6.16], [5.43, 7.15, 3.46], [1.34, 0.26, 2.12], [10.03, 2.33, 3.08], [8.67, 8.48, 8.67], [3.12, 9.25, 9.52], [4.38, 1.77, 8.44], [7.02, 1.83, 6.07], [8.82, 10.48, 0.88], [3.94, 6.6, 0.41]], "O": [[8.87, 9.16, 3.69], [2.62, 1.46, 5.83], [10.47, 2.14, 5.29], [1.04, 6.44, 1.76], [4.48, 8.16, 1.87], [9.31, 4.72, 7.9], [6.35, 4.57, 1.6], [1.83, 1.34, 0.24], [3.0, 0.2, 8.45], [6.22, 8.86, 4.55], [9.53, 7.33, 7.02], [1.07, 9.1, 2.4], [8.92, 5.74, 1.5], [0.09, 3.69, 1.44], [1.29, 1.93, 3.41], [1.55, 7.74, 4.84], [6.96, 10.29, 1.99], [8.29, 0.57, 4.91], [9.64, 10.55, 9.75], [3.64, 5.65, 2.23], [3.07, 4.31, 6.12], [5.38, 1.99, 10.24], [5.8, 0.51, 4.83], [7.08, 3.67, 5.2], [7.51, 6.44, 4.02], [0.46, 0.53, 7.62], [3.66, 10.04, 5.51], [5.37, 2.2, 2.01], [0.37, 10.21, 5.32], [1.27, 9.82, 10.59], [9.6, 8.53, 1.08], [4.41, 8.38, 7.38], [7.78, 3.89, 10.3], [7.99, 2.58, 2.44], [7.55, 6.77, 9.25], [3.89, 2.97, 4.11], [1.26, 4.76, 3.93], [10.17, 6.9, 3.62], [6.87, 8.17, 7.2], [10.84, 2.43, 9.62], [5.41, 5.66, 10.19], [1.84, 8.83, 7.59], [3.82, 6.79, 4.81], [3.42, 0.34, 2.51], [10.2, 0.57, 1.99], [3.21, 3.34, 1.05], [5.3, 2.74, 6.91], [0.84, 3.42, 7.08], [4.33, 10.47, 0.06], [6.02, 5.69, 6.73], [1.06, 5.0, 9.58], [2.89, 3.08, 9.21], [7.26, 9.64, 10.07], [4.92, 8.18, 9.96], [6.11, 0.29, 7.66], [6.91, 7.49, 1.37], [1.27, 6.12, 7.13], [3.67, 6.1, 8.06], [2.31, 7.51, 10.47], [5.45, 4.96, 3.81], [7.96, 1.24, 10.77], [10.38, 7.53, 9.68], [8.73, 1.86, 7.58], [8.66, 10.18, 7.4], [9.51, 4.3, 3.74]], "Sn": [[5.8, 9.18, 0.66], [6.9, 2.68, 0.71], [10.6, 6.14, 8.31], [9.82, 0.48, 6.22], [8.58, 7.48, 2.51], [2.05, 10.59, 6.66], [3.96, 1.42, 0.77], [1.4, 3.41, 10.87], [5.03, 4.28, 5.64], [7.53, 4.37, 3.35], [0.6, 8.04, 0.51], [2.25, 6.4, 3.48], [0.55, 0.52, 9.63], [3.92, 0.95, 4.32], [10.87, 8.71, 4.06], [2.33, 4.54, 7.99]]}}, "density": {"method": "The volume that VASP's r²SCAN+rVV10 gave after the learned potential's quench.", "known_error": "It was 4% from the measured density (root mean square) in 45 oxide glasses and dense films.", "g_per_cm3": 6.99}, "thermal_conductivity": {"method": "Calculated by the harmonic theory of Allen and Feldman, in r²SCAN+rVV10 without spin, by our plane-wave PAW DFT code. That relaxed the cell's atoms again at its volume, to 0.003 eV/Å, and found its force constants by perturbation theory, at 500 eV and Γ. They were interpolated to 4×4×4 wavevectors, with the long-ranged forces of the Born charges. A mode's diffusivity sums its couplings to the others by the heat flux, and we gave that sum's delta function a Gaussian's standard deviation of 1.1 meV, which is four spacings of the lower half of the modes. The modes have Bose–Einstein statistics, and the structure is frozen at every temperature. Anharmonicity, the long free paths of sound waves, any electrons' heat and a film's interfaces are left out.", "known_error": "It usually reads low, and it failed its check on films. For about 55 bulk oxide glasses at room temperature, it gave a median 0.8 of the measured value, and 0.65 to 1.1 for eight in ten. About a quarter of those were measured as diffusivities, which we multiplied by our own heat capacities. For 19 oxide and nitride films the median was 0.8 too, but that range was 0.5 to 1.6, and it predicted the changes between one laboratory's films no better than assuming none. In–Zn and In–Ga–Zn oxides read 0.45 to 0.75, and no oxide of Hf or Zr could be checked. Other temperatures are nearly unchecked, and the cold values can be much lower still, as Si₃N₄'s was at 100 K.", "cautions": ["Some of these results are doubtful; see the notes after them."], "at_300_k_w_per_m_k": 0.791, "along_x_y_and_z_at_300_k_w_per_m_k": [0.806, 0.804, 0.762], "by_temperature_w_per_m_k": {"100 K": 0.412, "150 K": 0.555, "200 K": 0.661, "250 K": 0.737, "300 K": 0.791, "400 K": 0.858, "500 K": 0.895, "600 K": 0.917}, "notes_on_the_results": {"cautions": ["In this cell, some interpolated modes away from Γ are imaginary, and are left out."]}}, "dielectric_response": {"method": "Perturbation theory in r²SCAN+rVV10 by our DFT code, on a shifted 2×2×2 mesh, with the ions' part from the harmonic modes at Γ. One soft mode can dominate that part in a cell.", "known_error": "These weren't themselves checked against measurements. In 356 oxide cells both constants were a median 2% above those of a method in VASP, whose static constant erred by about 25% against measured oxides. That one was 1.6 to 1.8 times too high for five of nine films with much La or Zr, and only 0.4 to 0.6 of the four highest measured constants, those of Nb₂O₅, SrTa₂O₆, LaLuO₃ and a bismuth borate.", "electronic_dielectric_constant": 4.21, "static_dielectric_constant": 20.2, "mean_born_charges_e": {"Ga": 3.27, "Hf": 4.87, "In": 3.32, "O": -2.16, "Sn": 4.06}}, "run_times": ["r²SCAN+rVV10 relaxation, perturbation theory with a field and Allen–Feldman sums in our DFT code (101 atoms): 715 s on 16 vCPUs (AMD EPYC)."]}